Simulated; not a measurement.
{"material": "amorphous Zr₅₄Al₂₃Sc₂₃ oxide", "nominal_atomic_percent": {"Al": 8.3, "O": 63.9, "Sc": 8.3, "Zr": 19.49}, "how_its_cells_were_made": "The learned potential PET-MAD-S 1.6 cooled 6 melts of about 97 atoms (starting temperature 3500 to 4300 K) at 77 to 96 K/ps, with its pressure corrected to DFT's, to 45% of their starting temperature, and then to 300 K in a few ps. VASP, in r²SCAN+rVV10 without spin, then relaxed each glass's atoms and volume at 0 K. Springs kept the hot anions from pairing. So fast a quench leaves more disorder than a real glass has, and the composition may really crystallise or unmix.", "cell": "Number 2 of 6. One cell's values scatter about the glass's.", "atoms_in_the_cell": {"Al": 8, "O": 62, "Sc": 8, "Zr": 19}, "structure": {"method": "A learned potential's quench, last relaxed in r²SCAN+rVV10 by our DFT code.", "cubic_cell_side_angstrom": 10.475, "positions_angstrom": {"Al": [[1.76, 6.94, 1.96], [10.45, 10.4, 9.4], [4.83, 6.46, 7.92], [1.21, 7.94, 7.92], [3.07, 7.78, 9.89], [1.02, 8.42, 4.73], [2.42, 4.54, 7.32], [3.63, 10.15, 4.26]], "O": [[2.42, 2.48, 5.12], [2.35, 0.25, 3.15], [1.29, 4.79, 6.01], [10.09, 9.17, 0.43], [2.51, 5.68, 0.88], [0.77, 8.2, 2.92], [4.01, 4.58, 5.01], [6.28, 1.93, 9.74], [9.72, 7.77, 4.7], [9.67, 5.63, 9.12], [5.31, 7.99, 7.2], [3.74, 0.37, 5.98], [3.31, 6.05, 7.23], [3.87, 1.19, 0.94], [0.94, 2.82, 3.07], [8.88, 0.73, 9.74], [1.09, 0.76, 0.16], [5.37, 6.48, 1.85], [9.88, 0.44, 2.38], [8.27, 8.91, 3.0], [7.13, 8.84, 5.22], [5.98, 3.63, 1.93], [7.81, 3.32, 8.59], [3.63, 3.23, 7.4], [3.98, 3.51, 9.93], [9.99, 2.18, 5.59], [1.16, 7.42, 6.26], [0.11, 6.34, 1.28], [5.11, 9.71, 3.45], [4.63, 8.87, 9.93], [2.82, 8.64, 4.79], [7.02, 1.11, 1.35], [8.7, 4.53, 6.26], [10.3, 8.86, 8.46], [1.53, 3.86, 8.67], [5.96, 2.1, 6.97], [7.43, 7.34, 9.02], [6.43, 4.8, 10.19], [0.43, 10.05, 5.21], [8.14, 7.2, 1.03], [7.82, 1.2, 4.35], [2.21, 6.25, 3.59], [3.49, 3.99, 2.61], [3.97, 0.87, 8.91], [4.56, 1.69, 3.79], [1.63, 3.11, 0.68], [6.35, 10.11, 8.39], [9.57, 3.64, 0.28], [10.06, 5.06, 3.96], [1.47, 6.83, 9.3], [5.15, 6.92, 4.5], [8.5, 10.3, 6.81], [5.95, 5.17, 7.57], [7.5, 6.16, 3.54], [2.44, 8.3, 0.98], [2.72, 8.78, 8.31], [1.07, 1.01, 8.11], [4.42, 6.47, 9.66], [6.56, 3.47, 4.57], [6.46, 9.16, 1.12], [8.48, 3.0, 2.48], [8.56, 6.96, 6.89]], "Sc": [[2.96, 2.05, 2.46], [7.66, 1.24, 8.13], [8.43, 9.99, 1.25], [10.04, 6.08, 5.81], [9.55, 7.44, 10.03], [1.2, 9.77, 1.74], [3.36, 6.75, 5.26], [5.71, 5.14, 3.68]], "Zr": [[4.34, 9.83, 7.67], [1.13, 1.26, 6.07], [9.23, 6.89, 2.84], [6.44, 1.91, 3.08], [5.35, 0.23, 0.09], [6.29, 8.18, 3.4], [6.19, 7.39, 0.18], [1.84, 4.31, 4.1], [7.52, 3.24, 0.43], [8.0, 5.29, 8.04], [8.84, 10.01, 4.74], [10.35, 2.24, 1.54], [8.74, 3.41, 4.59], [7.41, 8.58, 7.21], [5.47, 3.36, 8.52], [0.82, 4.91, 10.27], [4.36, 4.81, 0.92], [4.52, 2.67, 5.6], [2.4, 2.06, 9.53]]}}, "density": {"method": "The volume that VASP's r²SCAN+rVV10 gave after the learned potential's quench.", "known_error": "It was 4% from the measured density (root mean square) in 45 oxide glasses and dense films.", "g_per_cm3": 4.77}, "thermal_conductivity": {"method": "Calculated by the harmonic theory of Allen and Feldman, in r²SCAN+rVV10 without spin, by our plane-wave PAW DFT code. That relaxed the cell's atoms again at its volume, to 0.003 eV/Å, and found its force constants by perturbation theory, at 500 eV and Γ. They were interpolated to 4×4×4 wavevectors, with the long-ranged forces of the Born charges. A mode's diffusivity sums its couplings to the others by the heat flux, and we gave that sum's delta function a Gaussian's standard deviation of 1.3 meV, which is four spacings of the lower half of the modes. The modes have Bose–Einstein statistics, and the structure is frozen at every temperature. Anharmonicity, the long free paths of sound waves, any electrons' heat and a film's interfaces are left out.", "known_error": "It usually reads low, and it failed its check on films. For about 55 bulk oxide glasses at room temperature, it gave a median 0.8 of the measured value, and 0.65 to 1.1 for eight in ten. About a quarter of those were measured as diffusivities, which we multiplied by our own heat capacities. For 19 oxide and nitride films the median was 0.8 too, but that range was 0.5 to 1.6, and it predicted the changes between one laboratory's films no better than assuming none. In–Zn and In–Ga–Zn oxides read 0.45 to 0.75, and no oxide of Hf or Zr could be checked. Other temperatures are nearly unchecked, and the cold values can be much lower still, as Si₃N₄'s was at 100 K.", "at_300_k_w_per_m_k": 1.19, "along_x_y_and_z_at_300_k_w_per_m_k": [1.21, 1.19, 1.16], "by_temperature_w_per_m_k": {"100 K": 0.538, "150 K": 0.79, "200 K": 0.97, "250 K": 1.1, "300 K": 1.19, "400 K": 1.3, "500 K": 1.36, "600 K": 1.39}}, "dielectric_response": {"method": "Perturbation theory in r²SCAN+rVV10 by our DFT code, on a shifted 2×2×2 mesh, with the ions' part from the harmonic modes at Γ. One soft mode can dominate that part in a cell.", "known_error": "These weren't themselves checked against measurements. In 356 oxide cells both constants were a median 2% above those of a method in VASP, whose static constant erred by about 25% against measured oxides. That one was 1.6 to 1.8 times too high for five of nine films with much La or Zr, and only 0.4 to 0.6 of the four highest measured constants, those of Nb₂O₅, SrTa₂O₆, LaLuO₃ and a bismuth borate.", "electronic_dielectric_constant": 4.33, "static_dielectric_constant": 20.1, "mean_born_charges_e": {"Al": 3.05, "O": -2.43, "Sc": 3.82, "Zr": 5.02}}, "run_times": ["r²SCAN+rVV10 relaxation, perturbation theory with a field and Allen–Feldman sums in our DFT code (97 atoms): 566 s on 16 vCPUs (AMD EPYC)."]}